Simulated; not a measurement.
{"kind": "the pinning of a ferroelectric domain wall by a point defect", "material": "ZrO₂", "phase": "the polar orthorhombic phase (Pca2₁), with its long axis a, its polar and spacer layers of oxygen stacked along b, and its polar axis c. Its non-polar parent is taken as the cubic fluorite", "condition": "on its own relaxed lattice", "wall": "180° wall on (010), with the tetragonal pattern kept and the polar layers in register", "domains": "B is A under the operation (−a,b,−c) about a cation's site of the cubic fluorite. The tetragonal pattern is the oxygen columns' alternating shift along a.", "route": "As the wall moves, each oxygen stays within its own tetrahedron of cations.", "defect": "N in place of O, with a charge of −1", "site": "at (0.25, 0.75, 0.25) of the non-polar parent's cell. The oxygen's site has 3 cation neighbours in A and 3 in B", "method": "Plane-wave PAW DFT at 0 K, with no applied field and no zero-point energy, in our DFT code, whose builds are named with the runs below. The main method is r²SCAN+rVV10, on whose forces the structures were relaxed. The periodic cell has 264 sites and two walls, and is 56 Å long. Its vectors are held at the clean cell's, midway through a step. The defect repeats every 7.3 Å along the wall, one to 54 Å², and every energy is for that area. A uniform background balances its charge, with no correction. Its images make a charged sheet, whose field can attract a wall that is more polarisable than a domain. One wall was put at 4 places, 5.1 Å apart. At each, the defect began on its own site, wherever the switching had carried that, and its diffusion wasn't searched. Deep in a domain the defect lies 15.3 Å or more from either wall. Each time DFT relaxed it, the learned potential PET-MAD then relaxed 11 shaken copies, and DFT tried the lowest other forms that it found, and those from the wall's other places, if any. PET-MAD also relaxed up to 12 starts each time with one nearby oxygen moved by about 1 Å. DFT tried up to three low forms from those, and any like forms from the other places, short of a hop, which lowered none of the structures. Switching carries the defect along, and a wall that leaves it behind wasn't calculated. A wall's stated distance leaves out any slide or lean of under a fifth of a step. At its lowest place, the host's moves and any empty site count from a clean cell whose wall lies only about there, which can shift them by 0.1 Å or more. A climbing elastic band joins each place to the next. It began on the clean wall's path, and on another too where PET-MAD found a lower one from other orders of the moving rows. The values in r²SCAN, PBEsol, LDA and HSE06 are single points on the main method's structures, stretched to each one's own lattice, which tend to agree better than separate relaxations would. At this wall the LDA can favour the form halfway through a step, where it usually has no point. So its barriers, which count from a band's ends, can lie far under its highest climbs, as they did by 21 to 69% in three alloys that are rich in Zr. Our DFT code's energies are on a shifted 2×2×1 k-mesh, at a cutoff of 540 eV (510 in HSE06). Its search for lower electronic states was on for each of those points, which were closed shells, without spin.", "numerical_checks": "For 55 cases in AlN, GaN and ZnO, a cell of 1.5 or 2 times the area, with longer columns, changed 54 bindings by 0.012 eV on average (7% of their mean size, and 0.15 eV at most, though some under 0.04 eV rose by half or more), and one by 0.22 eV, or 46% (GaN's N vacancy with a charge of +3, which took another form in the wider cell). But the barrier through the defect, less the clean wall's, fell in 46 of the 47 that have one, on average by about 100% of its mean size, and in nine enough to change its sign. For three defects in PbTiO₃, at 2.25 times the area, those two changes were 27% and 87%. For six at HfO₂'s Pbca wall, at twice the area, they were 7% and 104%, and for a charged vacancy the second changed sign. At another of HfO₂'s (010) walls three bindings fell by 8 to 38%, most for a charged vacancy that had held the wall partway through a step. So barriers, and such bindings, hold only for the cell that is named. Other walls of fluorites, and the niobates, hadn't been compared so. In 16 cases VASP's bindings on the same structures differed by 4% on average. Three times as many shaken copies changed none of 15 defects in AlN, HfO₂ and PbTiO₃ by over 1 meV, but shakes can miss a lower form altogether. Only fluorites can have had such starts, and the method says if they did. ", "series": ["The 180° wall on (010), with the tetragonal pattern kept and the polar layers in register, moving so that each oxygen stays within its own tetrahedron of cations, in ZrO₂, on its own relaxed lattice, with a defect at (0.25, 0.75, 0.25) of the non-polar parent's cell, in a supercell of 264 sites, changing the defect", "The 180° wall on (010), with the tetragonal pattern kept and the polar layers in register, moving so that each oxygen stays within its own tetrahedron of cations, with N in place of O, with a charge of −1, at (0.25, 0.75, 0.25) of the non-polar parent's cell, in a supercell of 264 sites, changing the crystal"], "lab_check": "No measured wall energy, barrier or binding energy was found for HfO₂ or ZrO₂, so these values are unchecked. Of the first twelve 180° walls calculated in Hf₀.₅Zr₀.₅O₂, the main method's lowest is the one that is locally Pbca, which is the one that has been imaged (PMC8814215). That is a weak test, since earlier calculations agree. A preprint's line scans find more La at two of HfO₂'s walls than in the domains (arXiv:2603.15041), and our mark, set beforehand, was that La paired with a vacancy binds by over 0.05 eV at more than half of the walls. It does so at four of the six that were calculated, one of them by only 0.07 eV, and the other two give no binding, since the vacancy hops. That too is weak, as it tests only a sign, and our rule for telling a hop was settled after those runs.", "doubts": ["Some of these results are doubtful; see the notes after them."], "frame": "The wall lies in the xy plane, with the domain A above it and B below, and a step moves it upwards, so that B grows. From the non-polar parent, A's cations are shifted against its anions towards +x, and B's towards −x, and at a 90° wall both towards +z as well. A row is a line of atoms along x.", "meanings": "The binding energy is how far the lowest of the wall's places lies below the defect deep in the domain that it prefers. It's about zero or negative for a defect that repels the wall. It's counted from the named site, and another may be far lower even in a domain. The highest climb is the largest rise from any place to a later one as the wall passes, where steps beyond those calculated are taken to have the clean barrier.", "binding_energy_eV": {"r²SCAN+rVV10": 0.362, "r²SCAN": 0.354, "PBEsol": 0.381, "LDA": 0.413, "HSE06": 0.391}, "energy_deep_in_B_less_that_deep_in_A_eV": {"r²SCAN+rVV10": 0.001, "r²SCAN": -0.001, "PBEsol": 0.001, "LDA": 0.002, "HSE06": -0.002}, "clean_wall's_barrier_eV": {"r²SCAN+rVV10": 0.096, "r²SCAN": 0.056, "PBEsol": 0.098, "LDA": 0.174, "HSE06": 0.041}, "highest_climb_to_pass_the_defect_upwards_and_downwards_eV": {"r²SCAN+rVV10": [0.468, 0.457], "r²SCAN": [0.421, 0.411], "PBEsol": [0.493, 0.479], "LDA": [0.593, 0.587], "HSE06": [0.444, 0.434]}, "agreement": "The methods agree on the sign of the defect's binding energy to the wall, and span 14% of the largest value. The methods agree on the sign of the highest climb to pass the defect, in the harder direction, less the clean wall's barrier, and span 13% of the largest value.", "as_the_wall_passes": {"states": ["defect deep in A", "wall 2.5 Å below the defect", "top of band 1", "wall 0.1 Å below the defect", "top of band 2", "wall 2.4 Å above the defect", "top of band 3", "wall 10.1 Å above the defect", "defect deep in B"], "energies_eV": {"r²SCAN+rVV10": [0.0, -0.162, -0.161, -0.362, -0.158, -0.159, 0.106, -0.01, 0.001], "r²SCAN": [0.0, -0.145, -0.154, -0.354, -0.15, -0.143, 0.066, -0.013, -0.001], "PBEsol": [0.0, -0.173, -0.172, -0.381, -0.169, -0.17, 0.111, -0.01, 0.001], "LDA": [0.0, -0.245, -0.227, -0.413, -0.225, -0.241, 0.18, -0.009, 0.002], "HSE06": [0.0, -0.17, -0.183, -0.394, -0.179, -0.169, 0.05, -0.015, -0.002]}}, "in_r²SCAN+rVV10": {"clean_wall_energy_mJ_per_m2": 309, "single_domain": {"lattice_Å": {"a": 5.271, "b": 5.06, "c": 5.083}, "change_of_polarisation_as_the_wall_passes_by_Berry_phases_µC_per_cm2": 107.4}, "deep_in_A": {"N in place of O": {"distances_to_the_nearest_counter_ions_Å": [2.0, 2.08, 2.1, 3.25], "Bader_charge": -1.65}, "furthest_move_of_a_host_atom": "O, by 0.10 Å"}, "deep_in_B": {"N in place of O": {"distances_to_the_nearest_counter_ions_Å": [2.0, 2.08, 2.1, 3.25], "Bader_charge": -1.65}, "furthest_move_of_a_host_atom": "O, by 0.09 Å"}, "at_the_lowest_of_the_wall's_places": {"N in place of O": {"distances_to_the_nearest_counter_ions_Å": [2.06, 2.06, 2.25, 2.25], "Bader_charge": -1.71}, "furthest_move_of_a_host_atom": "O, by 0.13 Å"}}, "from_the_last_filled_level_to_the_first_empty_one_on_the_k-mesh_deep_in_A_deep_in_B_and_at_the_lowest_place_eV": {"about": "The charged sheet bends the bands across this cell, which can narrow these by 1 eV or more, and in a squat cell its images can widen them. So they're neither the crystal's gap nor a lone defect's level.", "r²SCAN+rVV10": [3.16, 3.16, 3.7], "HSE06": [4.0, 4.01, 4.63], "with_the_walls_and_no_defect": {"r²SCAN+rVV10": 4.56, "HSE06": 5.69}}, "structure_in_r²SCAN+rVV10": {"about": "The atoms within 3.9 Å of the defect at the lowest of the wall's places, in Å from it.", "atoms": ["N 0.000 0.000 0.000", "Zr 1.245 1.090 1.223", "Zr -1.250 1.089 -1.220", "Zr -1.196 -1.458 1.230", "Zr 1.197 -1.460 -1.227", "O 0.000 -2.620 0.001", "O -2.598 -0.467 0.039", "O 2.598 -0.467 -0.038", "O -0.132 -0.379 2.693", "O 0.134 -0.385 -2.694", "O 0.000 2.737 0.001", "O -0.009 2.220 -2.473", "O 2.536 2.149 -0.011", "O -2.537 2.149 0.013", "O 0.008 2.226 2.475", "O -2.425 0.009 -2.610", "O 2.427 0.014 2.611", "O 2.668 0.042 -2.651", "O -2.666 0.048 2.653"]}, "notes_on_the_results": {"doubts": ["At 2 of its places the flat wall was no minimum, and all or part of it moved with no barrier."]}, "run_times": ["r²SCAN+rVV10 relaxation of the unit cell in our DFT code, with starts or steps proposed by the learned potential PET-MAD, and its Berry phases (12 atoms): 42 s on 8 vCPUs (AMD EPYC).", "r²SCAN+rVV10 relaxations and elastic bands of a clean wall in our DFT code, with starts or steps proposed by the learned potential PET-MAD and a rough term for long-range fields (132 atoms): 6,799 s on 16 vCPUs (Intel Xeon).", "r²SCAN+rVV10 single points in our DFT code, with a search for lower electronic states, 3 runs (132 to 264 atoms): 1,105 to 4,367 s each on 16 vCPUs (Intel Xeon, Intel Xeon 6975P-C).", "r²SCAN+rVV10 relaxations and elastic bands of the clean wall in the defect's cell, in our DFT code, with starts or steps proposed by the learned potential PET-MAD (264 atoms): 3,686 s on 32 vCPUs (Intel Xeon).", "r²SCAN+rVV10 relaxations of the defect with the wall at one place, in our DFT code, with starts or steps proposed by the learned potential PET-MAD, 6 runs (264 atoms): 558 to 2,165 s each on 16 vCPUs (AMD EPYC, Intel Xeon).", "r²SCAN+rVV10 relaxations in our DFT code, where the defect's forms at the wall's places differed, from each other's (264 atoms): 2,545 s on 16 vCPUs (Intel Xeon).", "a search by the learned potential PET-MAD for forms of the defect with one anion moved far, and r²SCAN+rVV10 relaxations in our DFT code of any low ones, 6 runs: 37 to 337 s each on 16 vCPUs (AMD EPYC, Intel Xeon).", "r²SCAN+rVV10 elastic bands of one step of the wall, in our DFT code, with starts or steps proposed by the learned potential PET-MAD, 3 runs (264 atoms): 2,029 to 5,096 s each on 16 vCPUs (AMD EPYC, Intel Xeon).", "r²SCAN relaxation of the unit cell in our DFT code, with starts or steps proposed by the learned potential PET-MAD, and its Berry phases (12 atoms): 49 s on 8 vCPUs (AMD EPYC).", "r²SCAN single points in our DFT code, with a search for lower electronic states, 2 runs (264 atoms): 2,445 to 4,043 s each on 16 vCPUs (Intel Xeon).", "PBEsol relaxation of the unit cell in our DFT code, with starts or steps proposed by the learned potential PET-MAD, and its Berry phases (12 atoms): 51 s on 8 vCPUs (AMD EPYC).", "PBEsol single points in our DFT code, with a search for lower electronic states, 2 runs (264 atoms): 599 to 1,310 s each on 16 vCPUs (Intel Xeon).", "LDA relaxation of the unit cell in our DFT code, with starts or steps proposed by the learned potential PET-MAD, and its Berry phases (12 atoms): 42 s on 8 vCPUs (AMD EPYC).", "LDA single points in our DFT code, with a search for lower electronic states, 2 runs (264 atoms): 465 to 897 s each on 16 vCPUs (AMD EPYC).", "HSE06 relaxation of the unit cell in our DFT code, with starts or steps proposed by the learned potential PET-MAD (12 atoms): 51 s on 8 vCPUs (AMD EPYC).", "HSE06 single points in our DFT code, with a search for lower electronic states (264 atoms): 11,315 s on 32 vCPUs (Intel Xeon).", "HSE06 single points in our DFT code, with a search for lower electronic states (264 atoms): 293 s on one H100."]}